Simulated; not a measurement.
{"formula": "CaMoO4", "space_group": "I4_1/a", "property": "the optical frequencies, with the atoms that move in each", "method": {"name": "lattice dynamics at Γ, starting from the crystal as relaxed in AM05", "program": "VASP 6.6.1", "run_in": "AM05", "as_run": ["VASP calculated the vibrations at Γ from displacements in AM05, for the relaxed crystal."], "in_general": "The harmonic frequencies at the zone centre of the primitive cell are calculated in the ground state's own method and magnetic order, for a metal or an insulator. They leave out the longitudinal shift, anharmonicity and the rest of the zone, so they can't show that a crystal is stable. Against 15 or more crystals' measurements, r²SCAN's and HSE06's highest frequency was typically 2 or 3% off, more if soft. Our DFT code gives the force constants, or VASP the forces on displaced atoms, from which our own scripts take them. The scripts impose the crystal's symmetry and the acoustic sum rule, and find the modes."}, "notes": ["VASP calculated the vibrations at Γ from displacements in AM05, for the relaxed crystal."], "values": {"lowest_optical_vibration_at_Γ_in_cm⁻¹": 106, "highest_vibration_at_Γ_without_the_longitudinal_shift_in_cm⁻¹": 879}, "structure": {"origin_choice": 2, "cell": {"a": 5.227, "c": 11.397}, "sites": [["Ca", "4a", 0, 0.25, 0.125], ["Mo", "4b", 0, 0.25, 0.625], ["O", "16f", 0.1491, 0.0069, 0.7097]], "relaxed_in": "AM05", "starting_structure": "a measured one from the Crystallography Open Database"}, "notes_on_the_results": {"notes": ["Optical vibrations at Γ in cm⁻¹, each with the element that has the largest share of its kinetic energy: 106 (73% Mo), 139 (×2, 62% Mo), 144 (×2, 96% O), 175 (×2, 90% Ca), 176 (71% Ca), 184 (×2, 78% Ca), 197 (94% Ca), 199 (100% O), 239 (83% O), 255 (×2, 91% O), 256 (100% O), 300 (×2, 85% O), 309 (100% O), 314 (97% O), 381 (96% O), 389 (×2, 93% O), 411 (100% O), 411 (96% O), 769 (82% O), 789 (×2, 79% O), 789 (×2, 77% O), 838 (78% O), 877 (100% O), 879 (100% O). In a polar crystal these are the transverse frequencies.", "Each element's frequency in cm⁻¹, if one of its atoms moved in every primitive cell, all in step, with the other atoms held, as a root mean square over sites and directions: Ca 180, Mo 390 and O 498. The root mean square of all the frequencies at Γ, with the three acoustic ones as zero, is 443 cm⁻¹."]}, "run_times": {"this_calculation": ["VASP, AM05 forces in one displaced cell for Γ phonons, 14 runs (12 atoms, 75 k-points): 43 s to 2.2 min each on 16 vCPUs, summing to 18 min."]}}